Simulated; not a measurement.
{"formula": "Ag2CuInF6", "space_group": "P2_1/c", "property": "Bader charges", "method": {"name": "r²SCAN, with Bader's analysis of the density", "program": "our DFT code", "known_error": "In our tests on over 100 crystals, our DFT code's and VASP's mean charges of an element differed by 0.01 e in the median, and by about 0.3 e at most, in perchlorates, where our DFT code's match a calculation with all the electrons."}, "notes": ["A Bader charge is not an oxidation state: in a salt it's usually smaller, and in an alloy it also counts how the atoms share the space.", "Our own script averages the atoms' charges, and gives any maximum of the density on a bond between two like atoms of a non-metal or metalloid to those atoms.", "Electrons between the atoms, as in an electride, count as an atom's unless the density has a maximum there.", "The remaining notes are on the crystal's structure and ground state.", "Without a U, r²SCAN can turn an insulating oxide or halide with moments into a metal.", "r²SCAN can give a metal moments that are too large, or that the real one lacks, and can choose the wrong order."], "caution": "The crystal's structure or ground state is in some doubt; see the notes after the results.", "structure": {"cell": {"a": 5.822, "b": 6.014, "c": 9.68, "beta": 125.7}, "sites": [["Ag", "4e", 0.2294, 0.0584, 0.7487], ["Cu", "2a", 0, 0, 0], ["In", "2d", 0.5, 0, 0.5], ["F", "4e", 0.1575, 0.1891, 0.4509], ["F", "4e", 0.2638, 0.7105, 0.4482], ["F", "4e", 0.3458, 0.0276, 0.2412]], "relaxed_in": "r²SCAN", "starting_structure": "a calculated one from the Alexandria database"}, "values": {"mean_charges_e": {"Ag": 0.76, "Cu": 1.0, "In": 2.11, "F": -0.77}, "mean_basin_volumes_Å3": {"Ag": 18.9, "Cu": 11.1, "In": 11.2, "F": 12.9}}, "ground_state": {"method": "r²SCAN", "program": "our DFT code", "energy_above_hull_meV_per_atom": 126, "magnetic_order": "ferromagnetic", "kind_of_order_is_decided_in_this_method": false}, "notes_on_the_results": {"notes": ["The remaining notes are on the crystal's structure and ground state.", "Started from a learned potential's guess instead, DFT relaxes the crystal into another form, with space group P2_1/c and 13.83 Å³ per atom, which is 4 meV per atom lower.", "The magnetic order is undecided, since the lowest states are too close to rank with confidence."]}, "run_times": {"this_property": ["Our DFT code, r²SCAN single point with Bader charges (20 atoms, 320 k-points, spin-polarised): 93 s on 16 vCPUs (AMD EPYC)."]}}